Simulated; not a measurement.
{"formula": "Ni5SbTe2", "space_group": "I4/mmm", "property": "Mössbauer parameters", "of": {"nucleus": "121Sb"}, "method": {"name": "r²SCAN+rVV10", "program": "dft", "known_error": "In our tests its isomer shifts missed 16 measured ones by 0.5 mm/s on average, and its quadrupole couplings missed 83 measured ones of various elements, three of them Sb's, by 10% in the median."}, "notes": ["The parameters are for atoms at rest. Velocities are for the γ ray of 37.13 keV. The coupling is eQVzz, for the ground level's tabulated quadrupole moment Q of −543 mb (Stone, IAEA, INDC(NDS)-0833, 2021).", "The isomer shift is against InSb, from the density at the nucleus by a straight line that is fitted to the measured shifts of 16 sites. In our tests that line put InSb itself at +0.47 mm/s, and not at zero. How well it ranks similar crystals hasn't been tested.", "Spin–orbit coupling is left out, which can move the gradients at and beside Sb and Te. In our tests it moved some heavy elements' by next to nothing, and Bi's in Bi₂Se₃ by over half."], "structure": {"cell": {"a": 3.775, "c": 18.958}, "sites": [["Ni", "2a", 0, 0, 0], ["Ni", "8g", 0, 0.5, 0.0918], ["Sb", "2b", 0, 0, 0.5], ["Te", "4e", 0, 0, 0.177]], "relaxed_in": "r²SCAN+rVV10", "starting_structure": "a calculated one from the Alexandria database"}, "values": {"sites": {"Sb": {"isomer_shift_mm_per_s": 3.43, "quadrupole_coupling_mm_per_s": 1.28, "Vzz_1e21_V_per_m2": -2.92, "asymmetry": 0, "Vzz_axis": "along c"}}}, "ground_state": {"method": "r²SCAN+rVV10", "program": "dft", "energy_above_hull_meV_per_atom": 0, "magnetic_order": "none"}, "notes_on_the_results": {"notes": ["By Löwdin's projections, Sb's valence shell holds 1.58 s and 3.70 p electrons, of which the p orbital along the axis of Vzz holds 1.24 electrons, and the two across it 1.23 each on average. These counts move charge from anions to cations, so they compare only between sites with like neighbours, and to about 0.03 electron. In our tests an imbalance of under 0.2 electron followed the gradient poorly. In a few test crystals an s electron was worth about −19 mm/s of shift, and a p electron +1."]}, "run_times": {"this_property": ["r²SCAN+rVV10 single point with electric field gradients, 2 runs (8 atoms): 13 s (1,600 k-points) and 16 s (2,700 k-points) on 16 vCPUs (AMD EPYC).", "r²SCAN+rVV10 single point (8 atoms, 675 k-points): 25 s on 4 vCPUs (AMD EPYC).", "Together these used 9.4 vCPU-minutes."]}}